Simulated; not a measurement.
{"formula": "La2InGa", "space_group": "P4/mmm", "property": "surface energy and work function", "of": {"face": "(1 0 2)", "termination": "La2InGa, with La2InGa at 2.74 Å beneath it as cut"}, "method": {"name": "r²SCAN on a slab", "program": "dft", "known_error": "In our r²SCAN tests, work functions were 0.2 eV too low on average and up to 0.7 (37 faces of 16 crystals), and five elements' mean surface energies within 21% of measurement; compounds' are untested."}, "notes": ["The surface stress is rough: in our test on one face of a metal, it went from 0.8 to 1.9 N/m with the mesh and the thickness.", "The slab is bare and stoichiometric. A learned potential (PET-OMat) chose its cut and starting positions, from which r²SCAN relaxed it, with its middle held. A reconstruction may have been missed, and no other thickness was tried."], "values": {"surface_energy_J_per_m2": 0.78, "work_function_eV": 3.13, "tensile_surface_stress_averaged_over_directions_N_per_m": 1.6, "outer_atoms_move_out_from_slab_middle_A": {"La": {"least": -0.1, "greatest": 0.09}, "In": -0.09, "Ga": -0.2}}, "structure": {"cell": {"a": 3.847, "c": 7.807}, "sites": [["La", "2g", 0, 0, 0.2641], ["In", "1c", 0.5, 0.5, 0], ["Ga", "1d", 0.5, 0.5, 0.5]], "relaxed_in": "r²SCAN", "starting_structure": "a calculated one from the Alexandria database", "slab": {"atoms": 48, "thickness_A": 16.4, "surface_cell": {"a": 7.69, "b": 10.96, "gamma": 90.0}}}, "ground_state": {"method": "r²SCAN", "program": "dft", "energy_above_hull_meV_per_atom": 49, "magnetic_order": "none"}, "notes_on_the_results": {"notes": ["Relaxing doubles the face's cell.", "The cut breaks 9.5 La–Ga (3.28 Å), 9.5 La–In (3.41 Å) and 7.1 La–La (3.68 to 3.85 Å) bonds per nm², for the two new faces together."]}, "run_times": {"this_property": ["The learned potential PET-OMat, first guess at the structure, which DFT may not use (4 atoms): 6 s on 4 vCPUs (AMD EPYC).", "The learned potential PET-OMat, screening and relaxations of candidate slabs, 3 runs (at most 112 atoms): from 26 s (1 face) to 2.5 min (14 faces) on 16 vCPUs (AMD EPYC), summing to 3.8 min.", "r²SCAN relaxation in a fixed cell, 3 runs (cell with vacuum): from 57 s (16 atoms, 50 k-points, 4 steps) to 2.1 min (32 atoms, 30 k-points, 6 steps) on 16 vCPUs (Intel Xeon), summing to 4.8 min.", "r²SCAN relaxation in a fixed cell (8 atoms, 100 k-points, cell with vacuum, 4 steps): 58 s on 4 vCPUs (Intel Xeon).", "r²SCAN single point, 4 runs: from 24 s (8 atoms, 960 k-points) to 2.1 min (32 atoms, 60 k-points, cell with vacuum) on 16 vCPUs (Intel Xeon), summing to 5.5 min.", "r²SCAN single point, 4 runs: from 31 s (4 atoms, 2,025 k-points) to 75 s (8 atoms, 1,020 k-points) on 4 vCPUs (Intel Xeon), summing to 3.7 min.", "Together these used 4.1 vCPU-hours.", "These runs were for 4 cuts of its faces together."]}}